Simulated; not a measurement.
{"formula": "ZrTiSb", "space_group": "P4/nmm", "property": "Mössbauer parameters", "of": {"nucleus": "121Sb"}, "method": {"name": "r²SCAN", "program": "dft", "known_error": "In our tests its isomer shifts missed 16 measured ones by 0.5 mm/s on average, and its quadrupole couplings missed 83 measured ones of various elements, three of them Sb's, by 10% in the median."}, "notes": ["The parameters are for atoms at rest. Velocities are for the γ ray of 37.13 keV. The coupling is eQVzz, for the ground level's tabulated quadrupole moment Q of −543 mb (Stone, IAEA, INDC(NDS)-0833, 2021).", "The hyperfine field rests on the calculated magnetic order, leaves out its orbital and dipolar parts, and isn't given as a value. At Sb in Pd₂MnSb it was 15% too large (Phys. Rev. C 13, OSTI 7362589).", "The isomer shift is against InSb, from the density at the nucleus by a straight line that is fitted to the measured shifts of 16 sites. In our tests that line put InSb itself at +0.47 mm/s, and not at zero. How well it ranks similar crystals hasn't been tested.", "Spin–orbit coupling is left out, which can move the gradients at and beside Sb. In our tests it moved some heavy elements' by next to nothing, and Bi's in Bi₂Se₃ by over half.", "The gradients are those of the magnetic state, whose order, uneven filling of the orbitals or slight distortion can give a site a gradient or an asymmetry that the structure's symmetry forbids."], "caution": "Some of these results are doubtful; see the notes after them.", "values": {"sites": {"Sb": {"isomer_shift_mm_per_s": 2.5, "quadrupole_coupling_mm_per_s": -0.17, "Vzz_1e21_V_per_m2": 0.39, "asymmetry": 0.61, "Vzz_axis": "towards a neighbouring Zr", "contact_hyperfine_field_T": null}}}, "structure": {"origin_choice": 2, "cell": {"a": 3.963, "c": 7.87}, "sites": [["Zr", "2c", 0.25, 0.25, 0.3653], ["Ti", "2a", 0.75, 0.25, 0], ["Sb", "2c", 0.25, 0.25, 0.7431]], "relaxed_in": "r²SCAN", "starting_structure": "a calculated one from the Alexandria database"}, "ground_state": {"method": "r²SCAN", "program": "dft", "energy_above_hull_meV_per_atom": 0, "magnetic_order": "antiferromagnetic"}, "notes_on_the_results": {"notes": ["At Sb, a coarser mesh of k-points changes the quadrupole coupling by 0.01 mm/s.", "At Sb the calculation gives a contact hyperfine field of size 1.7 T.", "By Löwdin's projections, Sb's valence shell holds 1.46 s and 3.82 p electrons, of which the p orbital along the axis of Vzz holds 1.29 electrons, and the two across it 1.27 each on average. These counts move charge from anions to cations, so they compare only between sites with like neighbours, and to about 0.03 electron. In our tests an imbalance of under 0.2 electron followed the gradient poorly. In a few test crystals an s electron was worth about −19 mm/s of shift, and a p electron +1.", "The remaining notes are on the crystal's structure and ground state.", "Only some starts reach its moments, and DFT often gives such a metal moments that the real one lacks, so this one's may not be real.", "In its magnetic order, a distortion strains the crystal by up to 0.8% and shifts atoms by up to 0.02 Å, which is averaged out in the structure that is given."]}, "run_times": {"this_property": ["r²SCAN single point with electric field gradients, 2 runs (12 atoms, spin-polarised): 77 s (384 k-points) and 2.5 min (792 k-points) on 16 vCPUs (AMD EPYC).", "r²SCAN single point (12 atoms, 400 k-points, spin-polarised): 97 s on 16 vCPUs (AMD EPYC).", "Together these used 86 vCPU-minutes."]}}